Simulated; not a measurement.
{"formula": "YbY2Se4", "space_group": "Pnma", "property": "band gap", "method": {"name": "HSE06, without phonons or spin–orbit coupling, but for the values that name the coupling", "program": "dft", "known_error": "In our tests on two compounds of divalent ytterbium, HSE06's gap without spin–orbit coupling was 0.3 and 0.85 eV narrower than the measured one."}, "notes": ["The change that spin–orbit coupling makes to the gap is from HSE06 made self-consistent with it.", "HSE06 puts ytterbium's filled 4f levels too high, so a gap that starts from them is too narrow, and far too narrow with the coupling.", "The remaining notes are on the crystal's structure and ground state.", "r²SCAN binds trivalent Yb too weakly, by about 0.6 eV for each Yb atom beyond its usual error, and divalent YbCl₂ by 0.4, in our tests against measurement."], "caution": "The crystal's structure or ground state is in some doubt; see the notes after the results.", "structure": {"cell": {"a": 13.396, "b": 4.008, "c": 13.605}, "sites": [["Yb", "4c", 0.1302, 0.25, 0.0844], ["Y", "4c", 0.3528, 0.25, 0.2997], ["Y", "4c", 0.3912, 0.25, 0.9204], ["Se", "4c", 0.0274, 0.25, 0.8867], ["Se", "4c", 0.246, 0.25, 0.4805], ["Se", "4c", 0.2856, 0.25, 0.736], ["Se", "4c", 0.466, 0.25, 0.1205]], "relaxed_in": "r²SCAN+rVV10", "starting_structure": "a calculated one from the Materials Project"}, "values": {"band_gap_eV": 1.03, "gap_type": "direct", "valence_top_at": "Γ", "conduction_bottom_at": "Γ", "least_direct_gap_eV": 1.03, "band_gap_with_spin_orbit_eV": 0.52, "least_direct_gap_with_spin_orbit_eV": 0.52}, "ground_state": {"method": "r²SCAN+rVV10", "program": "dft", "energy_above_hull_meV_per_atom": 0, "band_gap_eV": 0.0, "band_gap_with_spin_orbit_eV": 0.0, "magnetic_order": "none"}, "notes_on_the_results": {"notes": ["The structure was relaxed as a metal's, since r²SCAN+rVV10 leaves it no gap.", "The remaining notes are on the crystal's structure and ground state.", "Learned potentials relaxed some other structures of this formula and put them higher, and DFT didn't calculate them, so one may still be lower.", "r²SCAN puts ytterbium's filled 4f states too high, which often closes a gap. In that functional the crystal's electrons nearly fill whole bands, so the real one may well be a semiconductor.", "Spin–orbit coupling takes the ground state's density of states at the Fermi level from 0.38 to 0.00 per eV per atom."]}, "run_times": {"this_property": ["HSE06 single point with band energies, 2 runs (28 atoms, bands at 6 k-points): 8.0 min (12 k-points) and 12 min (24 k-points) on 32 vCPUs (AMD EPYC).", "r²SCAN+SOC single point with band energies (28 atoms, 40 k-points, with a search for the band edges over many further k-points): 2.0 min on 16 vCPUs (AMD EPYC).", "HSE06+SOC single point with band energies, 2 runs (28 atoms, 24 k-points): 9.8 h (bands at 2 k-points) and 12 h (bands at 4 k-points) on 8 vCPUs (Intel Xeon).", "r²SCAN single point (28 atoms, 12 k-points): 21 s on 4 vCPUs (AMD EPYC).", "r²SCAN single point (28 atoms, 126 k-points): 24 s on 16 vCPUs (AMD EPYC).", "r²SCAN single point with band energies (28 atoms, 56 k-points, bands at 79 k-points): 52 s on 16 vCPUs (AMD EPYC).", "Together these used 189 vCPU-hours."]}}